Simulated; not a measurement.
{"formula": "Li2PdP2O7", "space_group": "Imma", "property": "spin–orbit splittings at the band edges", "method": {"name": "r²SCAN with spin–orbit coupling", "program": "dft", "known_error": "In our tests on 11 semiconductors with no atom heavier than tellurium, r²SCAN's split-off energies were typically 5% under the measured ones (in Carrier and Wei, arXiv:cond-mat/0403409), while its gaps are usually too narrow, and its spin splittings have had only one test against measurement (Sakano et al., arXiv:1205.3005)."}, "notes": ["The bands, and so the gap, were made self-consistent with spin–orbit coupling, with no atom moved.", "The crystal has an inversion, which with time reversal keeps every level twofold, so no band's spins are split.", "Coordinates of k are in the reciprocal axes of the conventional cell.", "The remaining notes are on the crystal's structure and ground state.", "In our tests on compounds of Rh, Ir, Pd, Pt or Au with oxygen or a halogen, the gap in r²SCAN was typically 30 to 50% narrower than HSE06's, which may itself be too wide."], "structure": {"cell": {"a": 6.389, "b": 13.036, "c": 7.177}, "sites": [["Li", "8g", 0.25, 0.0212, 0.25], ["Pd", "4c", 0.25, 0.25, 0.25], ["P", "8h", 0, 0.1399, 0.5549], ["O", "4e", 0, 0.25, 0.6554], ["O", "8h", 0, 0.0585, 0.7018], ["O", "16j", 0.2003, 0.1352, 0.4351]], "relaxed_in": "r²SCAN", "starting_structure": "a calculated one from the Materials Project"}, "values": {"r²SCAN_gap_without_the_coupling_eV": 1.3, "r²SCAN_gap_with_the_coupling_eV": 1.29, "valence_top_at": "Γ", "conduction_bottom_at": "zone-boundary point k = (0, 0.5, 0.5)", "valence_spin_splitting_meV": 0, "valence_spin_splitting_coefficient_α_eV_Å": 0, "conduction_spin_splitting_meV": 0, "conduction_spin_splitting_coefficient_α_eV_Å": 0}, "ground_state": {"method": "r²SCAN", "program": "dft", "energy_above_hull_meV_per_atom": 7, "magnetic_order": "none"}, "notes_on_the_results": {"notes": ["Without the coupling, neither edge is a threefold level that lies clear of the other bands, so no split-off energy is given.", "The remaining notes are on the crystal's structure and ground state.", "The crystal lies 7 meV per atom above another structure of this formula, one built by analogy with a form of Na₂PdP₂O₇, in space group Imma too but with its atoms arranged differently."]}, "run_times": {"this_property": ["r²SCAN+SOC single point with band energies (24 atoms, 32 k-points, with a search for the band edges over many further k-points): 19 s on 16 vCPUs (AMD EPYC)."]}}